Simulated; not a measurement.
{"formula": "Sr2InTaO6", "space_group": "C2/m", "property": "surface energy and band edges", "of": {"face": "(0 0 1)", "termination": "half a plane of In, with O at 0.87 Å beneath it as cut"}, "method": {"name": "r²SCAN on a slab, with HSE06 for the band edges that are marked so", "program": "dft", "known_error": "In our tests on ten faces, ionisation energies were on average 0.4 eV off in HSE06 and 0.8 in r²SCAN, and up to 1.1 and 1.7 too low (MgO), and seven faces' affinities 0.3 and 0.4 eV off on average, and up to 0.9 and 1.2; the surface energy is untested."}, "notes": ["The band edges are the crystal's own, and leave out the face's states in the gap.", "The cut leaves half of one plane on each side, and a face that ends in a whole plane can have very different values.", "The cut breaks 21.0 Sr–O (2.50 to 3.16 Å) and 10.5 In–O (2.15 Å) bonds per nm², for the two new faces together.", "The slab is bare and stoichiometric. A learned potential (PET-OMat) chose its cut and starting positions, from which r²SCAN relaxed it, with its middle held. A reconstruction may have been missed.", "The values leave out spin–orbit coupling.", "The remaining notes are on the crystal's structure and ground state.", "In a wide-gap oxide of Ti, V, Nb, Ta, Mo or W, the gap in r²SCAN is typically 0 to 15% below the measured edge of absorption, by our tests."], "caution": "Some of these results are doubtful; see the notes after them.", "values": {"surface_energy_J_per_m2": 1.68, "ionisation_energy_eV": 4.79, "electron_affinity_eV": 0.11, "ionisation_energy_hse06_eV": 5.38, "electron_affinity_hse06_eV": -0.37, "gap_at_face_eV": 2.02, "filled_surface_states_above_valence_top_eV": 0.26, "empty_surface_states_below_conduction_bottom_eV": 2.4, "tensile_surface_stress_averaged_over_directions_N_per_m": -1.0, "outer_atoms_move_out_from_slab_middle_A": {"In": -0.64}}, "structure": {"cell": {"a": 9.923, "b": 5.746, "c": 5.785, "beta": 125.39}, "sites": [["Sr", "4i", 0.2495, 0, 0.7412], ["In", "2a", 0, 0, 0], ["Ta", "2d", 0, 0.5, 0.5], ["O", "4i", 0.261, 0, 0.1848], ["O", "8j", 0.0415, 0.2585, 0.3029]], "relaxed_in": "r²SCAN", "starting_structure": "a calculated one from the Materials Project", "slab": {"atoms": 100, "thickness_A": 23.6, "surface_cell": {"a": 5.73, "b": 9.95, "gamma": 90.1}}}, "ground_state": {"method": "r²SCAN", "program": "dft", "energy_above_hull_meV_per_atom": 0, "magnetic_order": "none"}, "notes_on_the_results": {"notes": ["Those differ slightly, which adds to the error of any difference between the runs, and can by itself fail a check.", "The gap at the face isn't converged with thickness: a thinner slab's is at most 1.59 eV.", "The surface stress isn't converged with thickness: a thinner slab gives -0.8 N/m.", "Another cut of this face gives 1.77 J/m², as the mean of its two sides."]}, "run_times": {"this_property": ["The learned potential PET-OMat, first guess at the structure, which DFT may not use (10 atoms): 9 s on 4 vCPUs (Intel Xeon).", "The learned potential PET-OMat, screening and relaxations of candidate slabs, 3 runs (at most 128 atoms): from 83 s (1 face) to 16 min (12 faces) on 16 vCPUs (AMD EPYC), summing to 22 min.", "r²SCAN relaxation in a fixed cell, 11 runs (cell with vacuum): from 19 s (30 atoms, 9 k-points, 4 steps) to 11 min (100 atoms, 28 k-points, 7 steps) on 16 vCPUs (AMD EPYC), summing to 20 min.", "r²SCAN single point, 20 runs: from 9 s (20 atoms, 72 k-points) to 11 min (100 atoms, 60 k-points, cell with vacuum) on 16 vCPUs, summing to 37 min.", "r²SCAN single point, 4 runs: from 10 s (10 atoms, 96 k-points) to 41 s (30 atoms, 9 k-points, cell with vacuum) on 4 vCPUs (AMD EPYC), summing to 78 s.", "r²SCAN single point with band energies, 4 runs (cell with vacuum): from 65 s (60 atoms, 12 k-points, bands at 29 k-points) to 3.3 min (100 atoms, 8 k-points, bands at 22 k-points) on 16 vCPUs (AMD EPYC), summing to 7.8 min.", "r²SCAN single point with band energies, 2 runs (10 atoms, bands at 1 k-point): 7 s (48 k-points) and 7 s (60 k-points) on 4 vCPUs (AMD EPYC).", "HSE06 single point with band energies (10 atoms, 48 k-points, bands at 4 k-points): 13 s on 16 vCPUs (AMD EPYC).", "HSE06 single point, 4 runs (cell with vacuum): from 5.1 min (30 atoms, 9 k-points) to 1.9 h (60 atoms, 6 k-points) on 16 vCPUs (AMD EPYC), summing to 2.5 h.", "HSE06 single point (60 atoms, 12 k-points, cell with vacuum): 3.8 min on 16 vCPUs (AMD EPYC).", "Together these used 64 vCPU-hours.", "These runs were for 5 cuts of its faces together."]}}